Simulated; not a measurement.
{"subject": "Segregation of O as an interstitial to the coincidence interface of Al3Sc(111) with Ti-terminated TiN(111)", "series": ["Guests as interstitials at the coincidence interface of Al3Sc(111) with Ti-terminated TiN(111), in which the guest changes", "O as an interstitial at the interfaces of Al3Sc (L12), in which the other material or the faces that meet changes"], "method": "Plane-wave PAW r²SCAN, at a cutoff of 540 eV, with no spin–orbit coupling, zero-point energy or entropy. The periodic cell has 156 sites and one guest for every 0.87 nm² of the interface, 10.0 Å from its images. Its size is fixed, and its second interface, whose atoms are held, is 14.3 Å away across the Al3Sc. The learned potential PET-MAD proposed forms at the interface from 58 starts. r²SCAN relaxed 6 of those forms, mostly the likeliest to be lowest. The perfect crystal, in a cell of 108 sites, was searched likewise. Throughout, the perfect crystal included, the guest is an added atom. It may prefer another sort of site, which isn't compared here. A guest beside a vacancy wasn't tried, and a large one may lie lower there. Nor was it tried on the sites of the TiN or inside that, where it may lie lower. Relaxations ran to 0.015 eV/Å, looser than the program's default, on 4 k-points with a Gaussian smearing of 0.25 eV. Each energy is a single point on 28 k-points, at a smearing of 0.15 eV, with a search for lower electronic states, extrapolated to no smearing. In those the program solves a few k-points and interpolates to the rest, which isn't its default, and the search's trials take a coarser mesh. The other cells' meshes are about as dense. The other methods are such single points on r²SCAN's lowest structures, scaled to their own volume of Al3Sc: PBEsol (510 eV, lengths × 0.9961) and RPBE (510 eV, lengths × 1.0128). Neighbours are an element's atoms up to 1.25 times as far as its nearest. A Bader charge is left out where the program warned that the basins are ill-defined. A segregation energy is a form's energy less that of the guest's lowest form in the perfect crystal, so a negative one means that the interface binds it. Whether the guest would dissolve or precipitate isn't tested.", "known_errors": "In our tests on 6 cases at interfaces, twice the area moved the lowest segregation energy by 0.04 eV on average (8% of the mean size, and at most 0.11 eV), and the change in the work of separation by 0.07 eV on average (8% of the mean size, and at most 0.18 eV). Harder searches on other potentials found a form over 0.05 eV lower, in the bulk or at the interface, in none of 20 random cases, and on the faces in 4 of 20. None of those tests had a compound wire or SiO2. An added guest in a conducting compound has many forms. ", "lab_check": "Too few measurements could be compared to pass or fail our segregation energies at interfaces. Against the only one, a loosely measured enthalpy at Al's interface with Al₂O₃, r²SCAN bound the guest too weakly, by 57% of the measured size.", "clean_interface": {"method": "r²SCAN", "surface_cells_of_wire_and_partner": [1, 4], "angle_between_their_shortest_lattice_vectors_deg": 0.0, "wire_strain_percent": 0, "partner_principal_strains_percent": [-3.4, -3.4], "wire_thickness_A": 14.3, "partner_thickness_A": 9.7, "wire_atoms_in_a_full_layer": 12, "wire_atoms_added_at_the_interface": 0, "wires_outer_layers": [{"atoms": 12, "spacing_from_the_partners_first_layer_A": 2.33}], "pairs_across_the_interface": {"Al-N": {"shortest_A": 3.82}, "Al-Ti": {"shortest_A": 2.82, "within_3.37_A": {"pairs_per_nm2": 31.1, "mean_A": 2.82}}, "Sc-N": {"shortest_A": 4.02}, "Sc-Ti": {"shortest_A": 3.0, "within_3.96_A": {"pairs_per_nm2": 10.4, "mean_A": 3.0}}}, "work_of_separation_J_m2": 3.97, "work_of_parting_one_layer_within_the_wire_J_m2": 2.72, "found_by": "learned potentials' searches over translations and the number of the wire's formula units, with the lowest forms relaxed in r²SCAN. The orientation and termination were chosen, and the interface was kept sharp."}, "in_the_perfect_crystal": [{"form": "interstitial", "r²SCAN": {"nearest_site_of_the_clean_cell_A": 1.7, "guest_to_neighbours_A": {"Al": [1.82, 1.82, 1.82], "Sc": [2.12]}, "guest_Voronoi_volume_A3": 10.5, "largest_move_of_the_host_A": 0.13, "guest_Bader_charge_e": -1.87, "guest_Hirshfeld_moment_muB": 0.0}, "PBEsol": {"guest_Hirshfeld_moment_muB": 0.0}, "RPBE": {"guest_Hirshfeld_moment_muB": 0.0}}, {"form": "interstitial", "r²SCAN": {"nearest_site_of_the_clean_cell_A": 1.53, "guest_to_neighbours_A": {"Al": [1.76, 1.76], "Sc": [2.21, 2.21]}, "guest_Voronoi_volume_A3": 10.5, "largest_move_of_the_host_A": 0.24, "guest_Bader_charge_e": -1.8, "guest_Hirshfeld_moment_muB": 0.0, "above_the_lowest_eV": 0.36}}], "at_the_interface": [{"form": "interstitial, 0.3 Å from the plane, towards the TiN", "such_places_per_nm2": 3.46, "r²SCAN": {"nearest_site_of_the_clean_cell_A": 1.65, "guest_to_neighbours_A": {"Sc": [1.9], "Ti": [1.9, 1.9, 1.9]}, "guest_Voronoi_volume_A3": 10.4, "largest_move_of_the_host_A": 0.25, "guest_Bader_charge_e": -1.35, "guest_Hirshfeld_moment_muB": 0.0, "segregation_energy_eV": -0.51}, "RPBE": {"guest_Hirshfeld_moment_muB": 0.0}}, {"form": "interstitial, 0.2 Å from the plane", "such_places_per_nm2": 10.37, "r²SCAN": {"nearest_site_of_the_clean_cell_A": 1.92, "guest_to_neighbours_A": {"Al": [2.0, 2.0], "Ti": [2.09, 2.12, 2.13], "Sc": [2.11], "N": [2.58]}, "guest_Voronoi_volume_A3": 8.9, "largest_move_of_the_host_A": 0.1, "guest_Hirshfeld_moment_muB": 0.0, "segregation_energy_eV": -0.47}}, {"form": "interstitial, 1.0 Å from the plane", "such_places_per_nm2": 10.37, "r²SCAN": {"nearest_site_of_the_clean_cell_A": 1.54, "guest_to_neighbours_A": {"Al": [1.78, 1.78], "Sc": [2.01], "Ti": [2.11]}, "guest_Voronoi_volume_A3": 10.4, "largest_move_of_the_host_A": 0.24, "guest_Hirshfeld_moment_muB": 0.0, "segregation_energy_eV": -0.36}}, {"form": "interstitial, 1.7 Å from the plane", "such_places_per_nm2": 10.37, "r²SCAN": {"nearest_site_of_the_clean_cell_A": 1.62, "guest_to_neighbours_A": {"Al": [1.82, 1.83, 1.93], "Sc": [2.06]}, "guest_Voronoi_volume_A3": 10.4, "largest_move_of_the_host_A": 0.2, "guest_Hirshfeld_moment_muB": 0.0, "segregation_energy_eV": -0.24}}, {"form": "interstitial, 3.0 Å from the plane", "such_places_per_nm2": 10.37, "r²SCAN": {"nearest_site_of_the_clean_cell_A": 1.63, "guest_to_neighbours_A": {"Al": [1.81, 1.81], "Sc": [2.11, 2.14]}, "guest_Voronoi_volume_A3": 10.4, "largest_move_of_the_host_A": 0.18, "guest_Hirshfeld_moment_muB": 0.0, "segregation_energy_eV": -0.21}}, {"form": "interstitial, 3.3 Å from the plane", "such_places_per_nm2": 3.46, "r²SCAN": {"nearest_site_of_the_clean_cell_A": 1.71, "guest_to_neighbours_A": {"Al": [1.83, 1.83, 1.83], "Sc": [2.07]}, "guest_Voronoi_volume_A3": 10.5, "largest_move_of_the_host_A": 0.13, "guest_Hirshfeld_moment_muB": 0.0, "segregation_energy_eV": 0.11}}], "lowest_form": {"segregation_energy_eV": {"r²SCAN": -0.51, "RPBE": -0.37}, "agreement": "The methods agree on the sign. In r²SCAN and RPBE the interface binds the guest. They span 0.14 eV, or 27% of the largest."}, "cohesion": {"method": "The cell is parted between its two materials by 13 Å of vacuum, with a dipole correction, and relaxed. The change in the work of separation is the guest's energy on the faces less that in its lowest form at the interface (Rice and Wang's measure), so a positive one strengthens it and a negative one embrittles it. This is ideal brittle parting, with no plasticity, and it matters only as far as the guest gathers there. r²SCAN relaxed 4 of the potential's forms on the faces. The two materials stay joined at the cell's second interface.", "lab_check": "This sort missed its lab check, of the sign of a guest's effect on adhesion. With the guest in the lowest form that counted on either face, r²SCAN (in some cases r²SCAN+rVV10) had the right sign in 12 of 13 cases where it lowers a measured adhesion, and in 6 of 11 where it raises one (3 of 11 before we found values on oxides' faces unsound, and stopped counting them). With the guest kept on the wire's face those were 9 of 13 and 9 of 11. Most of the measurements are loose, and a bare face can be far more reactive than a real one.", "doubts": ["Some of these results are doubtful; see the notes after them."], "with_the_guest_on_the_face_of_the_wire": {"form": "added, 0.8 Å beyond the outermost plane of the face of Al3Sc", "r²SCAN": {"guest_to_neighbours_A": {"Al": [1.82, 1.82], "Sc": [2.03]}, "largest_move_of_the_host_A": 0.11, "guest_Bader_charge_e": -1.7, "guest_Hirshfeld_moment_muB": 0.0, "change_in_work_function_eV": -0.03, "segregation_energy_eV": -1.67}, "PBEsol": {"guest_Hirshfeld_moment_muB": 0.0}, "RPBE": {"guest_Hirshfeld_moment_muB": 0.0}, "change_in_work_of_separation_eV_per_guest": {"r²SCAN": -1.16, "RPBE": -1.21}, "at_this_coverage": {"r²SCAN": {"J_m2": -0.21, "percent_of_the_clean_work": -5.4}}, "agreement": "The methods agree on the sign. In r²SCAN and RPBE it lowers the work of this parting, which isn't the easiest. They span 0.05 eV, or 4% of the largest."}, "with_the_guest_on_the_face_of_the_other_material": {"form": "added, 1.2 Å beyond the outermost plane of the face of TiN", "r²SCAN": {"guest_to_neighbours_A": {"Ti": [1.96, 1.96, 1.96]}, "largest_move_of_the_host_A": 0.08, "guest_Bader_charge_e": -1.28, "guest_Hirshfeld_moment_muB": 0.06, "change_in_work_function_eV": -0.03, "segregation_energy_eV": -2.45}, "PBEsol": {"guest_Hirshfeld_moment_muB": 0.01}, "RPBE": {"guest_Hirshfeld_moment_muB": 0.03}, "change_in_work_of_separation_eV_per_guest": {"r²SCAN": -1.95, "RPBE": -2.04}, "at_this_coverage": {"r²SCAN": {"J_m2": -0.36, "percent_of_the_clean_work": -9.1}}, "agreement": "The methods agree on the sign. In r²SCAN and RPBE it lowers the work of separation of the interface. They span 0.09 eV, or 4% of the largest."}, "notes_on_the_results": {"doubts": ["In r²SCAN, PBEsol and RPBE, on the faces, the cell without the guest is magnetic, and the guest can change its moments.", "The clean Al3Sc parts more easily within itself, so this isn't where the joint would break, and its own atoms may also gain by staying on the other face."]}}, "structure": {"about": "The lowest form at the interface, relaxed in r²SCAN, in Å, from the guest outwards. The interface is normal to z.", "cell": [[8.669, 5.005, 0.0], [-8.669, 5.005, 0.0], [0.0, 0.0, 23.978]], "atoms": "O 0.00 0.00 0.00; Sc 0.00 0.00 -1.90; Ti 1.48 -0.85 0.83; Ti -1.48 -0.85 0.83; Ti 0.00 1.71 0.83; N 0.00 -1.69 2.02; N 1.46 0.85 2.02; N -1.46 0.85 2.02; Ti 0.00 0.00 3.24; Al 1.50 -2.50 -1.49; Al -1.50 -2.50 -1.49; Al 2.91 -0.04 -1.49; Al -2.92 -0.04 -1.49; Al 1.42 2.55 -1.49; Al -1.42 2.55 -1.49; Ti 0.00 -3.36 0.79; Ti 2.91 1.68 0.79; Ti -2.91 1.68 0.80; N -2.91 -1.68 2.03; N 2.91 -1.68 2.03; N 0.00 3.36 2.03; Ti -2.90 -0.01 3.24; Ti -1.44 2.52 3.24; Ti 2.90 -0.01 3.24; Ti 1.46 -2.50 3.24; Ti -1.46 -2.50 3.25; Ti 1.44 2.51 3.25; Al 1.50 -0.86 -4.04; Al -1.50 -0.86 -4.04; Al 0.00 1.73 -4.04; Ti -2.89 -3.33 0.84; Ti 2.89 -3.33 0.84; Ti -4.33 -0.84 0.84; Ti 4.33 -0.84 0.84; Ti 1.44 4.17 0.84; Ti -1.44 4.17 0.84; N -1.45 -0.83 4.52; N 0.00 1.67 4.52; N 1.45 -0.83 4.52; N -1.44 -4.16 2.01; N 1.44 -4.16 2.01; N 4.33 0.83 2.01; N -4.33 0.83 2.01; N -2.89 3.33 2.01; N 2.89 3.33 2.01; Sc 0.00 -3.33 -3.94; Sc 2.88 1.67 -3.94; Sc -2.89 1.67 -3.94; Al 4.29 -2.47 -1.47; Al -4.29 -2.47 -1.47; Al 0.00 4.95 -1.47; N -2.89 1.67 4.52; N 0.00 -3.33 4.52; N 2.89 1.67 4.52; Al 2.89 -3.32 -3.96; Al -2.90 -3.32 -3.96; Al 4.32 -0.84 -3.96; Al 1.43 4.17 -3.96; Al -4.33 -0.84 -3.96; Al -1.43 4.17 -3.96; Ti 0.00 -5.00 3.24; Ti -4.33 2.50 3.24; Ti 4.33 2.50 3.24; Sc 5.78 0.00 -1.68; Sc -5.78 0.00 -1.68; Ti -1.44 0.83 5.79; Ti 1.44 0.83 5.79; Ti 0.00 -1.67 5.79; N -4.34 -0.83 4.52; N 4.34 -0.83 4.52; Al 0.00 -1.67 -6.34; Al -1.45 0.84 -6.34; Al 1.45 0.84 -6.34; Ti -5.78 0.00 3.23; Ti 5.78 0.00 3.23; Ti 2.89 -1.67 5.80; Ti -2.89 -1.67 5.80; Ti 0.00 3.34 5.80; N 0.00 0.00 7.02; Sc 2.90 -1.67 -6.33; Sc -2.90 -1.67 -6.33; Sc 0.00 3.35 -6.33; Ti 4.34 0.83 5.79; Ti -4.34 0.83 5.79; N -5.78 1.67 4.52; N 5.78 1.67 4.52; N -1.45 2.50 7.02; N -2.89 0.01 7.02; N -1.44 -2.51 7.02; N 1.45 2.50 7.02; N 1.44 -2.51 7.02; N 2.89 0.01 7.02; Al 1.44 -4.16 -6.32; Al -1.44 -4.16 -6.33; Al 4.32 0.84 -6.32; Al 2.88 3.33 -6.32; Al -4.33 0.84 -6.33; Al -2.88 3.33 -6.32; Ti -5.78 -1.67 5.79; Ti 5.78 -1.67 5.79; Ti 0.00 1.66 8.19; Ti -1.44 -0.83 8.19; Ti 1.44 -0.83 8.19; N -7.22 -0.83 4.52; N 7.22 -0.83 4.52; N -4.33 2.50 7.02; N 4.33 2.50 7.02; N 0.00 -5.00 7.02; Sc 0.00 0.00 -8.71; Ti -2.89 1.67 8.25; Ti 0.00 -3.34 8.25; Ti 2.89 1.67 8.25; N -5.78 0.00 7.02; N 5.78 0.00 7.02; Al 1.44 -2.50 -8.68; Al -1.45 2.50 -8.68; Al -1.44 -2.51 -8.68; Al -2.89 0.01 -8.68; Al 1.45 2.50 -8.68; Al 2.89 0.01 -8.68; Ti -7.22 0.83 5.79; Ti 7.22 0.83 5.79; Ti -4.34 -0.83 8.19; Ti 4.34 -0.83 8.19; Al 0.00 -4.99 -8.68; Al 4.33 2.50 -8.68; Al -4.33 2.50 -8.68; Ti -5.78 1.66 8.19; Ti 5.78 1.66 8.19; Sc -5.78 0.00 -8.69; Sc 5.78 0.00 -8.69; Al -1.40 0.81 10.48; Al 1.40 0.81 10.48; Al 0.00 -1.62 10.48; Ti -7.22 -0.83 8.19; Ti 7.22 -0.83 8.19; Al 1.43 -0.82 -11.04; Al -1.43 -0.82 -11.04; Al 0.00 1.64 -11.04; Sc 0.00 3.34 10.67; Sc -2.89 -1.67 10.67; Sc 2.89 -1.67 10.67; Al -4.38 0.81 10.48; Al 4.38 0.81 10.48; Sc -2.89 1.67 -11.06; Sc 2.89 1.67 -11.06; Sc 0.00 -3.34 -11.06; Al -4.35 -0.82 -11.04; Al 4.36 -0.82 -11.04; Al -5.78 -1.62 10.48; Al 5.78 -1.62 10.48; Al -5.78 1.64 -11.04; Al 5.78 1.64 -11.04; Al -7.18 0.81 10.48; Al 7.18 0.81 10.48; Al -7.20 -0.82 -11.04; Al 7.21 -0.82 -11.04"}, "notes_on_the_results": {"doubts": ["In PBEsol, at the interface, there's no value. Another form or spin state lies over 0.05 eV below r²SCAN's lowest there, in that method."]}, "run_times": ["relaxations with the learned potential PET-MAD, which propose the guest's sites, 3 runs (108 to 156 atoms): 140 to 354 s each on 16 vCPUs (AMD EPYC).", "r²SCAN relaxation, 11 runs (108 to 157 atoms): 58 to 414 s each on 8 vCPUs (AMD EPYC, Intel Xeon).", "r²SCAN single point, with a search for lower electronic states, in the DFT code, 3 runs (108 to 109 atoms): 312 to 493 s each on 8 vCPUs (AMD EPYC).", "PBEsol stresses of the perfect crystal, for its lattice, in the DFT code (4 atoms): 5 s on 16 vCPUs (AMD EPYC).", "PBEsol single point, with a search for lower electronic states, in the DFT code, 2 runs (108 to 109 atoms): 144 to 146 s each on 8 vCPUs (AMD EPYC).", "RPBE stresses of the perfect crystal, for its lattice, in the DFT code (4 atoms): 5 s on 16 vCPUs (AMD EPYC).", "RPBE single point, with a search for lower electronic states, in the DFT code, 2 runs (108 to 109 atoms): 130 to 171 s each on 8 vCPUs (AMD EPYC).", "r²SCAN single point, with a search for lower electronic states, in the DFT code, 7 runs (156 to 157 atoms): 646 to 866 s each on 16 vCPUs (AMD EPYC, Intel Xeon).", "PBEsol single point, with a search for lower electronic states, in the DFT code, 2 runs (156 to 157 atoms): 394 to 398 s each on 16 vCPUs (AMD EPYC, Intel Xeon).", "RPBE single point, with a search for lower electronic states, in the DFT code, 2 runs (156 to 157 atoms): 423 to 447 s each on 16 vCPUs (AMD EPYC).", "r²SCAN relaxation (156 atoms): 840 s on 16 vCPUs (AMD EPYC).", "r²SCAN relaxation, 5 runs (156 to 157 atoms): 25 to 31 s each on one H200.", "r²SCAN single point, with a search for lower electronic states, in the DFT code, 3 runs (156 to 157 atoms): 127 to 157 s each on one H200.", "PBEsol single point, with a search for lower electronic states, in the DFT code, 3 runs (156 to 157 atoms): 56 to 63 s each on one H200.", "RPBE single point, with a search for lower electronic states, in the DFT code, 3 runs (156 to 157 atoms): 59 to 90 s each on one H200."]}